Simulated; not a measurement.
{"formula": "CoRh3Ir12", "space_group": "P4/mmm", "property": "electric field gradients and quadrupole couplings", "method": {"name": "r²SCAN", "program": "dft", "known_error": "In our tests on 74 crystals, none a known magnet or with a U, 83 quadrupole couplings lay typically 10% from the measured ones, but small ones can be far off, and in four salts with nearly degenerate d orbitals Fe's Mössbauer splittings were mostly 1.6 to 3 times too large."}, "notes": ["Spin–orbit coupling is left out, which can move the gradients at and beside Ir. In our tests it moved some heavy elements' by next to nothing, and Bi's in Bi₂Se₃ by over half.", "The gradients are those of the magnetic state, whose order, uneven filling of the orbitals or slight distortion can give a site a gradient or an asymmetry that the structure's symmetry forbids. An NQR line leaves out the hyperfine field of that order, which would split it.", "The remaining notes are on the crystal's structure and ground state.", "r²SCAN puts the magnetic metals Cr, Fe and Co too low in energy beside many of their compounds, so one that has been made can seem unstable, most of all where that element is among its competing phases.", "r²SCAN can give a metal moments that are too large, or that the real one lacks, and can choose the wrong order."], "caution": "Some of these results are doubtful; see the notes after them.", "structure": {"cell": {"a": 3.822, "c": 15.27}, "sites": [["Co", "1a", 0, 0, 0], ["Rh", "1b", 0, 0, 0.5], ["Rh", "2g", 0, 0, 0.2485], ["Ir", "1c", 0.5, 0.5, 0], ["Ir", "1d", 0.5, 0.5, 0.5], ["Ir", "2h", 0.5, 0.5, 0.2488], ["Ir", "4i", 0, 0.5, 0.1228], ["Ir", "4i", 0, 0.5, 0.374]], "relaxed_in": "r²SCAN", "starting_structure": "a calculated one from the Alexandria database"}, "values": {"sites": null}, "ground_state": {"method": "r²SCAN", "program": "dft", "energy_above_hull_meV_per_atom": 19, "magnetic_order": "antiferromagnetic"}, "notes_on_the_results": {"notes": ["The gradients are for atoms at rest. Vzz is the tensor's principal value of largest size, in 10²¹ V/m², and η its asymmetry. C_Q is the size of eQVzz/h, for ¹⁹¹Ir, which has spin 3/2 and Q = +816 mb (Stone, IAEA, INDC(NDS)-0833, 2021). A site's number counts its element's sites in the structure's order. None is given as a value, since a gradient at Ir didn't settle.", "At Ir1, Vzz = −8.68 along c and η = 0.04, so ¹⁹¹Ir has C_Q = 171 MHz and its NQR line at 85.6 MHz.", "At Ir2, Vzz = −2.55 along c and η = 0.22, so ¹⁹¹Ir has C_Q = 50.3 MHz and its NQR line at 25.3 MHz. A coarser mesh of k-points changes it by 18%.", "The gradient at Ir3 didn't settle, since its Vzz of about −1.77 changes by 0.48 on a coarser mesh of k-points.", "At Ir4, Vzz = −5.67 at right angles to c and η = 0.02, so ¹⁹¹Ir has C_Q = 112 MHz and its NQR line at 55.9 MHz.", "At Ir5, Vzz = −2.77 to −2.52 at right angles to c and η = 0.06 to 0.20, so ¹⁹¹Ir has C_Q = 49.7 to 54.7 MHz and its NQR line at 25.0 to 27.4 MHz. A coarser mesh of k-points changes it by 9%.", "By Löwdin's projections, Ir1's d orbitals hold 7.91 electrons, and dxy + dx²−y² − (dxz + dyz)/2 − dz² is +0.07, with z along the axis of Vzz; Ir4's d orbitals hold 7.89 electrons, and dxy + dx²−y² − (dxz + dyz)/2 − dz² is +0.05, with z along the axis of Vzz; Ir5's d orbitals hold 7.85 electrons, and dxy + dx²−y² − (dxz + dyz)/2 − dz² is +0.02, with z along the axis of Vzz. These counts move charge from anions to cations, so they compare only between sites with like neighbours, and to about 0.03 electron. A positive imbalance makes Vzz more positive, but uneven p orbitals, which aren't counted, often outweigh it.", "Vzz at other sites: Co +1.47, Rh1 −0.04, Rh2 +0.48. Vzz at Rh1 is unsure, since it changes much with the k-points.", "At another element's site that isn't called unsure, a coarser mesh of k-points may change the gradient by up to a quarter, or by 0.04 × 10²¹ V/m² where it is small."]}, "run_times": {"this_property": ["r²SCAN single point with electric field gradients (32 atoms, 252 k-points, spin-polarised, 800 eV cutoff): 9.9 min on 32 vCPUs (Intel Xeon).", "r²SCAN single point with electric field gradients (32 atoms, 112 k-points, spin-polarised, 800 eV cutoff): 8.3 min on 16 vCPUs (Intel Xeon).", "r²SCAN single point (32 atoms, 360 k-points, spin-polarised): 6.5 min on 16 vCPUs (Intel Xeon).", "Together these used 9.3 vCPU-hours."]}}